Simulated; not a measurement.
{"formula": "BaMgSe2", "space_group": "Pnma", "property": "spin–orbit splittings at the band edges", "method": {"name": "r²SCAN with spin–orbit coupling", "program": "dft", "known_error": "In our tests on 11 semiconductors with no atom heavier than tellurium, r²SCAN's split-off energies were typically 5% under the measured ones (in Carrier and Wei, arXiv:cond-mat/0403409), while its gaps are usually too narrow, and its spin splittings have had only one test against measurement (Sakano et al., arXiv:1205.3005)."}, "notes": ["The bands, and so the gap, were made self-consistent with spin–orbit coupling, with no atom moved.", "The crystal has an inversion, which with time reversal keeps every level twofold, so no band's spins are split.", "The remaining notes are on the crystal's structure and ground state.", "The gap in r²SCAN+rVV10 is typically 20 to 30% too narrow, by our tests."], "values": {"r²SCAN_gap_without_the_coupling_eV": 2.11, "r²SCAN_gap_with_the_coupling_eV": 2.07, "valence_top_at": "Γ", "conduction_bottom_at": "Γ", "valence_spin_splitting_meV": 0, "valence_spin_splitting_coefficient_α_eV_Å": 0, "conduction_spin_splitting_meV": 0, "conduction_spin_splitting_coefficient_α_eV_Å": 0}, "structure": {"cell": {"a": 7.407, "b": 4.364, "c": 13.894}, "sites": [["Ba", "4c", 0.1197, 0.25, 0.1394], ["Mg", "4c", 0.4067, 0.25, 0.8904], ["Se", "4c", 0.1307, 0.25, 0.7527], ["Se", "4c", 0.2111, 0.25, 0.4756]], "relaxed_in": "r²SCAN+rVV10", "starting_structure": "a calculated one from the Alexandria database"}, "ground_state": {"method": "r²SCAN+rVV10", "program": "dft", "energy_above_hull_meV_per_atom": 24, "magnetic_order": "none"}, "notes_on_the_results": {"notes": ["Without the coupling, neither edge is a threefold level that lies clear of the other bands, so no split-off energy is given."]}, "run_times": {"this_property": ["r²SCAN single point (16 atoms, 24 k-points): 15 s on 4 vCPUs (AMD EPYC).", "r²SCAN single point (16 atoms, 135 k-points): 5 s on 16 vCPUs (AMD EPYC).", "r²SCAN single point with band energies (16 atoms, 24 k-points, bands at 44 k-points): 6 s on 16 vCPUs (AMD EPYC).", "r²SCAN single point with band energies (16 atoms, 24 k-points, bands at 4 k-points): 16 s on 4 vCPUs (AMD EPYC).", "r²SCAN+SOC single point with band energies (16 atoms, 24 k-points, with a search for the band edges over many further k-points): 18 s on 16 vCPUs (AMD EPYC).", "Together these used 9.8 vCPU-minutes."]}}